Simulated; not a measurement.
{"formula": "SrHf(AsO4)2", "space_group": "C2/m", "property": "refractive index and optical absorption", "method": {"name": "r²SCAN by independent particles, moved to HSE06's gap, without excitons, local fields, phonons or spin–orbit coupling", "program": "dft", "known_error": "In our tests on 54 crystals with direct gaps over 1.2 eV, it missed the refractive index measured below the gap by 3% on average, while Abbe numbers were about a quarter too high, and absorption near the edge was often only half the measured."}, "notes": ["Coordinates of k are in the reciprocal axes of the conventional cell.", "The remaining notes are on the crystal's structure and ground state.", "The gap in r²SCAN is typically 20 to 30% too narrow, by our tests."], "structure": {"cell": {"a": 8.433, "b": 5.583, "c": 7.578, "beta": 92.24}, "sites": [["Sr", "2a", 0, 0, 0], ["Hf", "2c", 0, 0, 0.5], ["As", "4i", 0.3667, 0, 0.7268], ["O", "4i", 0.2374, 0, 0.5525], ["O", "4i", 0.2939, 0, 0.9258], ["O", "8j", 0.0193, 0.2503, 0.296]], "relaxed_in": "r²SCAN", "starting_structure": "a calculated one, made by putting other elements into a structure from the Materials Project or the Crystallography Open Database and relaxing it with the learned potential PET-OMat"}, "values": {"refractive_index_at_long_wavelengths": 1.73, "electronic_permittivity": 2.99, "refractive_index_at_589_nm": 1.75, "refractive_index_at_589_nm_by_polarisation": {"along b": 1.73, "at 5° from a": 1.74, "nearly perpendicular to the ab plane": 1.77}, "birefringence_at_long_wavelengths": 0.044, "birefringence_at_589_nm": 0.045, "abbe_number": 53, "onset_of_direct_absorption_at_1_per_μm_eV": 6.28, "onset_above_band_gap_eV": 0.41, "onset_of_direct_absorption_at_10_per_μm_eV": 7.06, "direct_absorption_at_589_nm_per_μm": 0, "efficiency_of_an_ideal_solar_cell_0.5_μm_thick_by_direct_absorption_percent": 0.0}, "ground_state": {"method": "r²SCAN", "program": "dft", "energy_above_hull_meV_per_atom": 7, "magnetic_order": "none"}, "notes_on_the_results": {"notes": ["Every transition is moved up by 1.26 eV, which makes the least direct gap 5.89 eV, as in HSE06. The band gap in HSE06 is 5.87 eV, and without phonons nothing is absorbed between the two.", "The transition across r²SCAN's least direct gap, at the zone-boundary point k = (1, 0, 0), is forbidden or nearly so: its Kane energy 2|p|²/m is under 0.01 eV. The first transition at that point whose mean Kane energy is 1 eV or more lies 1.65 eV higher.", "Direct absorption that is under 1 per μm, but can still matter in a thick piece, begins at the least direct gap of 5.89 eV.", "Some polarisation reaches 1 per μm at 5.99 eV, and at 6.77 eV all of them do, a spread of 0.78 eV. The first polarisation lies along b and the last at 31° from c, 90° apart.", "Up to 13 eV, the mean ε₂, smoothed, has peaks of 3.5 at 8.4 eV and 3.5 at 11.0 eV.", "The onsets share the error of HSE06's gap. In our tests on crystals other than halides to which it gave 4 to 6 eV, HSE06 missed 14 measured band gaps by 0.4 eV on average, nearly always too narrow, and 28 edges of absorption by as much, either way."]}, "run_times": {"this_property": ["HSE06 single point with band energies (12 atoms, 36 k-points, bands at 4 k-points): 17 s on 16 vCPUs (AMD EPYC).", "r²SCAN single point with independent-particle optics, 2 runs (12 atoms, 96 k-points): 22 s (1 k-point for the optics, 34 empty bands) and 3.1 min (48 empty bands) on 4 vCPUs (AMD EPYC).", "Together these used 19 vCPU-minutes."]}}